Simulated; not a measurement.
{"formula": "Sc2Mg2Pd", "space_group": "I4/mmm", "property": "relaxed structure and formation energy", "method": {"name": "r²SCAN", "program": "dft", "known_error": "On alloys and other crystals with few anions or none in our tests, it missed measured formation enthalpies by 0.05 eV per atom and volumes by 1.5% on average. Its competing phases and elements may have used one too. Put on one zero, their energies agreed within 0.13 meV per atom in nine of ten, but about one magnetic run in fifty ended in another state."}, "notes": ["A learned potential took the relaxation's first steps, and DFT finished it. No distortion of lower symmetry was looked for, except any that an order of spins or orbitals brings, so the crystal may be unstable against one.", "The hull is built from a list of measured and predicted phases of these elements, in the same method. Most of those were relaxed by a learned potential and then loosely by DFT, which in a few left the potential's cell as it was.", "In our tests the cohesive energies of 22 transition metals missed by 0.4 eV per atom on average, and a compound carries its elements' errors in proportion.", "The states at the Fermi level are averaged over about 0.1 eV.", "Our list of phases has no other structure of this formula, so none was compared."], "values": {"formation_energy_eV_per_atom": -0.388, "energy_above_hull_meV_per_atom": 23, "cohesive_energy_eV_per_atom": 3.5, "band_gap_eV": 0.0, "states_at_fermi_level_per_eV_per_atom": 0.46, "unenhanced_sommerfeld_coefficient_mJ_per_K2_per_mol_of_atoms": 1.09, "density_g_per_cm3": 3.85, "volume_Å3_per_atom": 21.12, "magnetic_order": "none", "dimensions_of_bonding": 3, "is_polar": false, "nearest_neighbours_Å": {"Sc–Pd": 2.83, "Mg–Mg": 3.07}, "neighbours": {"Sc": "4 Pd at 2.83 Å, 5 Sc (1 at 3.18 and 4 at 3.32 Å) and 4 Mg at 3.23 Å", "Mg": "8 Mg (4 at 3.07 and 4 at 3.32 Å) and 4 Sc at 3.23 Å", "Pd": "8 Sc at 2.83 Å and 4 Pd at 3.32 Å"}, "shortest_distances_of_other_pairs_Å": {"Mg–Pd": 3.8}, "lowest_mixture_of_other_formulas": [{"formula": "Sc5Mg4Pd2", "space_group": "Pbam", "share_of_atoms": 0.733, "formation_energy_eV_per_atom": -0.387, "structure_is_by_analogy": true}, {"formula": "ScMg4Pd", "space_group": "Cmmm", "share_of_atoms": 0.171, "formation_energy_eV_per_atom": -0.326, "structure_is_by_analogy": true}, {"formula": "Sc2MgPd2", "space_group": "P4/mbm", "share_of_atoms": 0.095, "formation_energy_eV_per_atom": -0.738, "structure_is_from": "OQMD"}], "energy_above_that_mixture_meV_per_atom": 23}, "structure": {"cell": {"a": 3.321, "c": 19.149}, "sites": [["Sc", "4e", 0, 0, 0.4171], ["Mg", "4e", 0, 0, 0.1985], ["Pd", "2a", 0, 0, 0]], "relaxed_in": "r²SCAN", "before_relaxation": {"source": "a calculated one from the Alexandria database", "space_group": "I4/mmm", "cell": {"a": 3.312, "c": 19.454}, "sites": [["Sc", "4e", 0, 0, 0.4168], ["Mg", "4e", 0, 0, 0.1975], ["Pd", "2a", 0, 0, 0]]}}, "notes_on_the_results": {"notes": ["The formation energy is relative to hcp Sc (ferromagnetic in r²SCAN, unlike the real metal; the moments lower it by about 40 meV per atom), hcp Mg and fcc Pd (ferromagnetic in r²SCAN, unlike the real metal; the moments lower it by about 10 meV per atom).", "The relaxed crystal is itself among the listed phases, one from Alexandria.", "No lower state came from starting with parallel spins."]}, "run_times": {"relaxation_and_ground_state": ["The learned potential PET-MAD, first guess at the structure, which DFT may not use (5 atoms): 12 s on 4 vCPUs (Intel Xeon).", "r²SCAN single point, 5 runs (5 atoms): from 7 s (288 k-points, light settings) to 12 s (1,125 k-points) on 4 vCPUs (AMD EPYC), summing to 50 s.", "r²SCAN relaxation (5 atoms, 400 k-points, 4 steps): 12 s on 4 vCPUs (AMD EPYC).", "r²SCAN single point with band energies (5 atoms, 400 k-points, bands at 198 k-points): 21 s on 4 vCPUs (AMD EPYC).", "Together these used 6.3 vCPU-minutes."]}}